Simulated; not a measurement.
{"formula": "Ca5Ag2Sn", "space_group": "I4/mcm", "property": "Mössbauer parameters", "of": {"nucleus": "119Sn"}, "method": {"name": "r²SCAN", "program": "dft", "known_error": "In our tests its isomer shifts missed 27 measured ones by 0.12 mm/s on average, and its splittings were typically a quarter off, and too large for tin(II)."}, "notes": ["The parameters are for atoms at rest. Velocities are for the γ ray of 23.87 keV. The splitting has the sign of eQVzz, for the excited level's tabulated quadrupole moment Q of −132 mb (Stone, IAEA, INDC(NDS)-0833, 2021).", "The isomer shift is against CaSnO₃ or SnO₂, from the density at the nucleus by a straight line that is fitted to the measured shifts of 27 sites. How well it ranks similar crystals hasn't been tested.", "Spin–orbit coupling is left out, which can move the gradients at and beside Sn. In our tests it moved some heavy elements' by next to nothing, and Bi's in Bi₂Se₃ by over half."], "structure": {"cell": {"a": 8.04, "c": 14.894}, "sites": [["Ca", "4c", 0, 0, 0], ["Ca", "16l", 0.173, 0.673, 0.1439], ["Ag", "8h", 0.3791, 0.8791, 0], ["Sn", "4a", 0, 0, 0.25]], "relaxed_in": "r²SCAN", "starting_structure": "a calculated one from the Alexandria database"}, "values": {"sites": {"Sn": {"isomer_shift_mm_per_s": 1.88, "quadrupole_splitting_mm_per_s": -0.26, "Vzz_1e21_V_per_m2": 3.16, "asymmetry": 0, "Vzz_axis": "along c (towards a neighbouring Ca)"}}}, "ground_state": {"method": "r²SCAN", "program": "dft", "energy_above_hull_meV_per_atom": 15, "magnetic_order": "none"}, "notes_on_the_results": {"notes": ["By Löwdin's projections, Sn's valence shell holds 1.50 s and 3.74 p electrons, of which the p orbital along the axis of Vzz holds 1.23 electrons, and the two across it 1.26 each on average. These counts move charge from anions to cations, so they compare only between sites with like neighbours, and to about 0.03 electron. In our tests an imbalance of under 0.2 electron followed the gradient poorly. In a few test crystals an s electron was worth about +3.6 mm/s of shift, and a p electron −0.4."]}, "run_times": {"this_property": ["r²SCAN single point with electric field gradients (16 atoms, 432 k-points): 31 s on 16 vCPUs (Intel Xeon).", "r²SCAN single point with electric field gradients (16 atoms, 200 k-points): 44 s on 4 vCPUs (Intel Xeon).", "r²SCAN single point (16 atoms, 200 k-points): 74 s on 4 vCPUs (Intel Xeon).", "Together these used 16 vCPU-minutes."]}}